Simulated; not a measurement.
{"formula": "SrMg2Al2N4", "space_group": "Cm", "property": "band gap", "method": {"name": "HSE06, without phonons or spin–orbit coupling, but for the values that name the coupling", "program": "dft", "known_error": "In our tests on 150 semiconductors to which it gave 1 to 4 eV, HSE06 missed the measured gap by 0.3 eV on average, and was up to about 1 eV too narrow in ionic ones."}, "notes": ["HSE06's band edges were sought on its k-mesh, at points where the ground state's bands lie at or near their edges, and where its own levels pointed to a narrower gap. So a place that symmetry doesn't fix is usually taken from those bands, and is only rough.", "Coordinates of k are in the reciprocal axes of the conventional cell."], "caution": "The crystal's structure or ground state is in some doubt; see the notes after the results.", "values": {"band_gap_eV": 3.67, "gap_type": "indirect", "valence_top_at": "near k = (0, 0.17, 0)", "conduction_bottom_at": "Γ", "least_direct_gap_eV": 3.81, "least_direct_gap_at": "Γ", "band_gap_with_spin_orbit_eV": 3.67}, "structure": {"cell": {"a": 11.489, "b": 3.316, "c": 8.168, "beta": 134.59}, "sites": [["Sr", "2a", 0, 0, 0], ["Mg", "2a", 0.1788, 0, 0.5511], ["Mg", "2a", 0.6438, 0, 0.8252], ["Al", "2a", 0.3765, 0, 0.1855], ["Al", "2a", 0.8151, 0, 0.4577], ["N", "2a", 0.2653, 0, 0.871], ["N", "2a", 0.4005, 0, 0.6285], ["N", "2a", 0.5988, 0, 0.347], ["N", "2a", 0.7996, 0, 0.2108]], "relaxed_in": "r²SCAN", "starting_structure": "a calculated one, made by putting other elements into a structure from the Materials Project or the Crystallography Open Database and relaxing it with the learned potential PET-OMat"}, "ground_state": {"method": "r²SCAN", "program": "dft", "energy_above_hull_meV_per_atom": 14, "band_gap_eV": 3.09, "magnetic_order": "none"}, "notes_on_the_results": {"notes": ["Spin–orbit coupling doesn't change the gap in r²SCAN on this structure, and so is taken not to change HSE06's.", "The remaining notes are on the crystal's structure and ground state.", "The crystal lies 14 meV per atom above another structure of this formula, one from our own calculations in space group P4/m."]}, "run_times": {"this_property": ["HSE06 single point with band energies (9 atoms, 60 k-points, bands at 4 k-points): 12 s on 16 vCPUs (AMD EPYC).", "r²SCAN+SOC single point with band energies (9 atoms, 81 k-points, with a search for the band edges over many further k-points): 14 s on 16 vCPUs (AMD EPYC).", "Together these used 6.9 vCPU-minutes.", "Of these, the runs added for a study of the band edges with spin–orbit coupling (methods run: r²SCAN+SOC) used 3.7 vCPU-minutes.", "A calculation may also rest on runs that weren't added for it."]}}